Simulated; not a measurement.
{"formula": "NiS3O9", "space_group": "Cc", "property": "surface energy and band edges", "of": {"face": "(1 1 0)", "terminations": ["O, with S at 0.61 Å beneath it as cut", "NiSO, with O at 0.68 Å beneath it as cut"]}, "method": {"name": "r²SCAN+U (U = 2.4 eV on Ni) on a slab", "program": "dft"}, "notes": ["The cut isn't flat, but goes round some atoms.", "The cut breaks 5.0 Ni–O (2.01 to 2.10 Å) bonds per nm², for the two new faces together.", "The slab's two sides differ, so its energy and stress are their means, and any pair of numbers is in the order of the terminations.", "With a U, the d or f electrons at a face may have several states, and no other was sought.", "The slab is bare and stoichiometric. A learned potential (PET-OMat) chose its cut.", "The remaining notes are on the crystal's structure and ground state.", "In our tests on oxides of divalent Mn or Ni, the gap in r²SCAN with a U was mostly too narrow, by up to 1.8 eV.", "r²SCAN+U can choose the wrong magnetic order, or give one to a crystal that really has none."], "caution": "Some of these results are doubtful; see the notes after them.", "structure": {"cell": {"a": 13.49, "b": 7.14, "c": 9.301, "beta": 126.18}, "sites": [["Ni", "4a", 0, 0.2507, 0], ["S", "4a", 0.1162, 0.435, 0.81], ["S", "4a", 0.2242, -0.034, 0.8054], ["S", "4a", 0.3537, 0.4674, 0.6361], ["O", "4a", 0.0817, 0.2849, 0.6876], ["O", "4a", 0.061, 0.4341, 0.9056], ["O", "4a", 0.1088, 0.3771, 0.2413], ["O", "4a", 0.1651, 0.0857, 0.1205], ["O", "4a", 0.2625, 0.4004, 0.9569], ["O", "4a", 0.2843, 0.3096, 0.6241], ["O", "4a", 0.3558, 0.0635, 0.4207], ["O", "4a", 0.3892, 0.4, 0.277], ["O", "4a", 0.4547, 0.4273, 0.6246]], "relaxed_in": "r²SCAN+U (U = 2.4 eV on Ni)", "starting_structure": "a calculated one from the Alexandria database", "slab": {"atoms": 78, "thickness_A": 17.9, "surface_cell": {"a": 7.63, "b": 8.41, "gamma": 109.3}}}, "values": {"mean_surface_energy_J_per_m2": null, "ionisation_energy_eV": null, "electron_affinity_eV": null}, "ground_state": {"method": "r²SCAN+U", "program": "dft", "energy_above_hull_meV_per_atom": 43, "magnetic_order": "antiferromagnetic"}, "notes_on_the_results": {"notes": ["As cut, the slab has an electric field inside, from a polar cut or from charge that passes between its sides, and it wasn't relaxed. Another termination of this face needn't have one. Such a field tilts a slab's levels, and makes its energy depend on its thickness. So its figures are unreliable, and none is given as a value.", "The remaining notes are on the crystal's structure and ground state.", "The crystal's relaxation moved far from the starting structure."], "on_the_method": {"known_error": "None applies, since it gives no value."}}, "run_times": {"this_property": ["The learned potential PET-OMat, first guess at the structure, which DFT may not use (26 atoms): 16 s on 4 vCPUs (AMD EPYC).", "The learned potential PET-OMat, screening and relaxations of candidate slabs, 6 runs (at most 96 atoms): from 1.8 min (1 face) to 7.5 min (12 faces) on 16 vCPUs, summing to 21 min.", "r²SCAN+U single point, 34 runs (spin-polarised): from 21 s (26 atoms, 36 k-points) to 27 min (130 atoms, 35 k-points, cell with vacuum) on 16 vCPUs, summing to 3.6 h.", "r²SCAN+U single point (26 atoms, 665 k-points, spin-polarised): 13 s on one H100 GPU.", "r²SCAN+U single point (26 atoms, 42 k-points, spin-polarised): 40 s on 4 vCPUs (AMD EPYC).", "r²SCAN+U relaxation in a fixed cell, 4 runs (4 k-points, spin-polarised, cell with vacuum): from 2.3 min (78 atoms, 9 steps) to 20 min (130 atoms, 24 steps) on 16 vCPUs, summing to 29 min.", "r²SCAN+U single point with band energies, 3 runs (spin-polarised): from 22 s (26 atoms, 3×3×3 k-mesh, bands at 1 k-point) to 9.4 min (130 atoms, 6 k-points, bands at 14 k-points, cell with vacuum) on 16 vCPUs (Intel Xeon), summing to 18 min.", "HSE06 single point with band energies (26 atoms, 3×3×3 k-mesh, bands at 3 k-points, spin-polarised): 2.6 min on 16 vCPUs (Intel Xeon).", "HSE06 single point (78 atoms, 4 k-points, spin-polarised, cell with vacuum): 8.4 min on 16 vCPUs (Intel Xeon).", "Together these used 79 vCPU-hours and 13 s of an H100.", "These runs were for 12 cuts of its faces together."]}}